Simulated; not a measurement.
{"material": "amorphous SiO₂/largely crystalline HfO₂ with an oxide layer of 50% B and 50% Bi", "family": "dipole layers between amorphous silica and largely crystalline hafnia", "design": {"dopant": "Bi", "codopant": "B", "share": 50}, "added_cations_1e14_per_cm2": {"B": 3.63, "Bi": 3.63}, "method": "Learned potentials made this structure. NEP89 quenched the two films, and PET-MAD relaxed them, and then, with every mass set to 25 u, melted the middle of the stack at 5000 K, held it at 3200 K for 4.5 ps, cooled it to 1400 K in 9 ps and then to 100 K, and relaxed it. r²SCAN at 500 eV (PAW, Γ point, dipole correction) then relaxed it for up to 12 steps, towards 0.12 eV/Å. Atoms tagged 0 stayed where the potentials put them, and those tagged 2 moved as one body. The undoped stacks' and crystalline oxides' values were calculated beforehand in the DFT code, with the same PAW files. A threshold shift is the vacuum step of a blank, which is the same stack with a layer of HfO₂, less this stack's.", "check_against_measurements": "This method missed its check: for six elements, differences between mean shifts were 0.32 V off, where 0.25 was allowed and predicting no change gives 0.44. That supports a large change's direction, and not its size. The other quantities are unchecked. No measured shift was compared for B. No measured shift was compared for Bi.", "limits": "There is no silicon channel, gate metal or fixed charge, and the layer was put at the interface by hand. The potentials have no explicit long-range electrostatics. PET-MAD's energies favour large dipoles more than r²SCAN's do, so it probably exaggerates differences between layers. The slab's free faces can set its gap. The melt's height is fixed by an assumed volume for each oxide, which the added thickness mostly repeats.", "note": "This is one small glass. Its step scatters from glass to glass by 0.6 to 1.2 V, depending on the layer, so only the mean of many is a prediction. A state's shares are as the DFT code divides it among the atoms, and another division would give other shares.", "zero_of_the_shifts": "The blank only adds HfO₂ to HfO₂, which should shift nothing, yet its vacuum step lies 0.26 ± 0.05 V from that of the stack with no layer, for an unknown cause. So the zero of these shifts is unsure by about that much, and those from the blank were mostly more negative than the measured ones.", "threshold_shift_of_all_cells_V": {"mean": -0.601, "standard_error": 0.066, "cells": 128, "mean_from_the_stack_with_no_layer": -0.336}, "r2SCAN": {"vacuum_step_hafnia_less_silica_eV": -1.49, "slab_gap_eV": 3.903, "highest_filled_state_shares": {"O": 0.8, "Si": 0.02, "Hf": 0.01, "B": 0.01, "Bi": 0.15}, "lowest_empty_state_shares": {"O": 0.44, "Si": 0.0, "Hf": 0.31, "B": 0.01, "Bi": 0.24}, "threshold_shift_V": -0.129, "largest_force_left_eV_per_angstrom": 0.139, "dopants": {"B": {"effective_coordination_number": 2.96, "oxygen_bond_angstrom": 1.371, "share_of_its_oxygens_on_Si": 0.42, "share_of_its_oxygens_on_Hf": 0.5}, "Bi": {"effective_coordination_number": 4.27, "oxygen_bond_angstrom": 2.232, "share_of_its_oxygens_on_Si": 0.27, "share_of_its_oxygens_on_Hf": 0.67}}, "Si_O_Si_bridges": 41, "oxygens_on_one_Si": 14, "O_O_bonds": 0}, "structure_from_the_learned_potentials": {"cell_angstrom": [10.5, 10.5, 30.0], "elements": "O O O O O O Si Si O Si Si O Si Si O O O Si O O O O O Si O Si O O O O O O Si O O Si Si Si O Si O O O O Si O O O Si O O Si Si Si O Si O O O Si O Si O O O Si O O O Si O O O Hf O Hf O O Hf O O O O O Hf Hf O O O O O O Hf O Hf O O O O Hf O O O O O O Hf Hf Hf Hf O O Hf O O O Hf Hf O O O Hf O O O Hf Hf Hf O Hf O O O Hf Hf O O Hf O O O O O Hf O O O O B B Bi Bi Bi O O O B O Bi O O O O B", "tags": "01001011010111000000111110000110010111011001010100001110001000111111111121122112221212221211211211112221111212112222212221212222212112111211211111111111111111111111", "positions_angstrom": [[6.141, 8.973, 7.792], [9.19, 5.509, 11.446], [9.391, 1.949, 9.551], [10.166, 5.298, 6.745], [0.95, 7.797, 10.42], [6.963, 2.756, 8.904], [8.326, 3.175, 9.691], [2.926, 9.296, 13.405], [1.742, 6.793, 5.973], [4.79, 8.926, 10.916], [8.683, 5.002, 7.352], [8.774, 0.008, 11.502], [6.552, 2.675, 12.07], [5.765, 3.15, 14.841], [5.403, 3.307, 6.946], [3.148, 7.397, 8.15], [1.824, 9.548, 8.475], [3.17, 6.574, 6.746], [3.683, 3.306, 8.924], [4.172, 9.455, 9.541], [6.239, 9.523, 11.218], [6.778, 1.217, 12.715], [0.418, 6.558, 12.861], [3.949, 3.284, 10.561], [4.889, 7.348, 10.663], [0.199, 6.823, 6.496], [8.494, 9.266, 7.068], [4.538, 7.1, 6.017], [6.724, 8.22, 5.496], [2.733, 2.605, 11.33], [0.593, 3.886, 11.999], [7.877, 6.436, 7.13], [0.592, 8.653, 9.062], [4.191, 4.826, 11.053], [10.077, 9.801, 9.545], [9.864, 0.664, 10.468], [1.372, 7.551, 11.98], [7.739, 9.561, 10.686], [7.638, 0.006, 9.306], [7.974, 6.56, 11.505], [3.933, 9.42, 12.157], [3.407, 5.007, 6.997], [8.854, 4.558, 8.925], [2.802, 6.868, 12.143], [5.357, 8.448, 6.435], [4.437, 1.716, 17.752], [4.016, 9.436, 6.777], [6.266, 3.667, 13.37], [8.147, 7.855, 6.286], [7.968, 3.675, 6.666], [6.979, 1.038, 6.958], [7.304, 10.127, 7.779], [1.339, 2.455, 12.121], [5.255, 5.84, 10.366], [8.272, 8.724, 16.251], [4.506, 4.257, 7.913], [0.11, 7.644, 7.898], [5.345, 5.358, 8.826], [8.192, 7.965, 10.686], [3.329, 9.028, 8.225], [9.567, 7.525, 5.518], [6.842, 2.643, 7.294], [7.865, 3.16, 11.258], [9.739, 4.627, 14.103], [6.652, 3.3, 16.184], [9.036, 9.919, 17.004], [5.291, 2.531, 11.065], [2.929, 0.253, 14.081], [6.739, 5.682, 10.954], [10.216, 5.097, 12.641], [1.437, 8.964, 12.815], [0.096, 9.503, 16.982], [10.296, 3.671, 24.502], [5.015, 8.498, 20.463], [6.543, 9.829, 14.148], [10.294, 10.361, 22.976], [5.044, 9.243, 22.689], [1.739, 0.291, 18.771], [1.499, 1.42, 20.374], [5.044, 6.521, 22.49], [5.045, 3.991, 22.68], [6.792, 3.672, 24.499], [3.298, 0.681, 20.916], [8.544, 9.246, 22.684], [5.137, 1.188, 20.214], [6.794, 5.11, 22.97], [10.297, 6.477, 24.442], [10.292, 1.228, 24.453], [2.105, 8.102, 18.537], [1.543, 9.241, 22.685], [6.896, 5.3, 20.786], [1.674, 5.627, 18.736], [1.543, 7.769, 24.073], [9.913, 2.322, 19.85], [3.136, 6.475, 17.711], [8.545, 3.996, 22.688], [10.422, 10.45, 20.761], [8.205, 6.546, 18.373], [4.403, 4.889, 18.069], [6.397, 8.587, 15.731], [5.052, 1.27, 22.492], [8.544, 6.523, 22.487], [3.291, 8.917, 24.504], [7.044, 1.616, 19.007], [3.189, 5.249, 20.94], [10.464, 7.643, 20.174], [6.598, 1.489, 17.03], [1.544, 2.522, 24.078], [4.986, 4.981, 20.025], [5.044, 7.77, 24.076], [2.657, 5.977, 15.908], [10.05, 5.113, 20.679], [10.296, 5.108, 22.97], [3.295, 6.474, 24.446], [1.549, 6.518, 22.488], [10.292, 8.918, 24.501], [3.294, 10.355, 22.975], [2.022, 6.925, 20.462], [6.794, 6.478, 24.445], [6.795, 8.919, 24.502], [8.545, 1.276, 22.492], [0.467, 9.25, 18.938], [1.546, 3.989, 22.684], [8.893, 9.928, 18.711], [3.296, 3.668, 24.501], [3.295, 5.107, 22.971], [8.543, 7.773, 24.072], [5.046, 2.524, 24.075], [3.297, 1.226, 24.445], [8.546, 0.869, 20.17], [1.54, 1.269, 22.495], [6.114, 7.496, 17.491], [3.157, 8.365, 21.156], [6.794, 10.361, 22.977], [0.24, 4.078, 19.059], [7.767, 6.86, 13.084], [8.419, 0.831, 16.558], [8.545, 2.523, 24.079], [5.703, 10.164, 16.717], [1.905, 3.028, 19.335], [6.799, 1.229, 24.453], [5.834, 7.033, 14.422], [4.942, 3.076, 20.125], [8.618, 6.537, 20.355], [1.57, 2.168, 13.713], [6.903, 7.799, 19.785], [0.571, 1.229, 11.386], [5.779, 1.477, 14.819], [7.12, 6.523, 14.235], [7.036, 7.294, 18.444], [3.718, 6.192, 13.971], [3.134, 3.341, 16.927], [3.455, 10.345, 17.254], [6.718, 10.458, 20.917], [4.266, 3.667, 15.107], [9.96, 4.298, 17.302], [6.373, 0.611, 13.862], [4.293, 6.951, 19.441], [9.727, 5.828, 15.835], [7.679, 6.043, 15.36], [2.285, 1.489, 15.917], [3.47, 8.274, 14.554], [4.706, 9.904, 19.171], [2.23, 1.315, 14.56]]}, "structure_after_r2SCAN": {"cell_angstrom": [10.5, 10.5, 30.0], "elements": "O O O O O O Si Si O Si Si O Si Si O O O Si O O O O O Si O Si O O O O O O Si O O Si Si Si O Si O O O O Si O O O Si O O Si Si Si O Si O O O Si O Si O O O Si O O O Si O O O Hf O Hf O O Hf O O O O O Hf Hf O O O O O O Hf O Hf O O O O Hf O O O O O O Hf Hf Hf Hf O O Hf O O O Hf Hf O O O Hf O O O Hf Hf Hf O Hf O O O Hf Hf O O Hf O O O O O Hf O O O O B B Bi Bi Bi O O O B O Bi O O O O B", "tags": "01001011010111000000111110000110010111011001010100001110001000111111111121122112221212221211211211112221111212112222212221212222212112111211211111111111111111111111", "positions_angstrom": [[6.141, 8.973, 7.792], [9.192, 5.68, 11.312], [9.391, 1.949, 9.551], [10.166, 5.298, 6.745], [0.96, 7.793, 10.406], [6.963, 2.756, 8.904], [8.326, 3.183, 9.685], [2.834, 9.384, 13.39], [1.742, 6.793, 5.973], [4.754, 8.977, 10.943], [8.683, 5.002, 7.352], [8.748, 0.04, 11.501], [6.518, 2.825, 12.054], [5.29, 3.321, 14.641], [5.403, 3.307, 6.946], [3.148, 7.397, 8.15], [1.824, 9.548, 8.475], [3.17, 6.574, 6.746], [3.683, 3.306, 8.924], [4.172, 9.455, 9.541], [6.177, 9.641, 11.257], [6.828, 1.423, 12.783], [0.543, 6.412, 12.771], [3.94, 3.32, 10.548], [4.924, 7.404, 10.666], [0.199, 6.823, 6.496], [8.494, 9.266, 7.068], [4.538, 7.1, 6.017], [6.724, 8.22, 5.496], [2.728, 2.644, 11.327], [0.458, 3.859, 11.704], [7.877, 6.436, 7.13], [0.592, 8.653, 9.062], [4.152, 4.872, 11.033], [10.077, 9.801, 9.545], [9.843, 0.648, 10.444], [1.392, 7.526, 11.945], [7.671, 9.623, 10.704], [7.638, 0.006, 9.306], [7.929, 6.652, 11.479], [3.827, 9.512, 12.131], [3.407, 5.007, 6.997], [8.854, 4.558, 8.925], [2.878, 6.974, 12.097], [5.357, 8.448, 6.435], [3.775, 1.919, 17.679], [4.016, 9.436, 6.777], [6.001, 3.847, 13.262], [8.147, 7.855, 6.286], [7.968, 3.675, 6.666], [6.979, 1.038, 6.958], [7.304, 10.127, 7.779], [1.262, 2.482, 11.965], [5.238, 5.881, 10.363], [7.424, 8.846, 16.217], [4.506, 4.257, 7.913], [0.11, 7.644, 7.898], [5.345, 5.358, 8.826], [8.092, 8.038, 10.633], [3.329, 9.028, 8.225], [9.567, 7.525, 5.518], [6.842, 2.643, 7.294], [7.856, 3.268, 11.25], [9.616, 4.584, 13.865], [6.007, 3.48, 16.074], [8.262, 10.072, 16.796], [5.292, 2.572, 11.022], [2.636, 0.338, 14.03], [6.702, 5.715, 11.003], [10.173, 5.074, 12.443], [1.375, 8.883, 12.869], [-0.676, 9.659, 16.74], [9.547, 4.08, 24.273], [4.286, 8.761, 20.324], [6.13, 10.014, 14.011], [9.545, 10.77, 22.748], [4.295, 9.652, 22.46], [1.004, 0.581, 18.535], [0.764, 1.722, 20.123], [4.294, 6.93, 22.261], [4.296, 4.4, 22.451], [6.043, 4.081, 24.27], [2.568, 1.01, 20.68], [7.795, 9.655, 22.455], [4.417, 1.491, 19.953], [6.045, 5.519, 22.741], [9.548, 6.886, 24.213], [9.543, 1.637, 24.225], [1.401, 8.391, 18.301], [0.794, 9.65, 22.456], [6.143, 5.672, 20.599], [1.006, 5.931, 18.467], [0.794, 8.178, 23.845], [9.216, 2.662, 19.636], [2.543, 6.784, 17.493], [7.796, 4.405, 22.459], [9.693, 10.785, 20.543], [7.37, 6.707, 18.159], [3.693, 5.131, 17.9], [5.596, 8.755, 15.45], [4.303, 1.679, 22.264], [7.795, 6.932, 22.258], [2.542, 9.326, 24.275], [6.356, 1.897, 18.78], [2.436, 5.566, 20.723], [9.718, 7.973, 19.916], [5.914, 1.656, 16.839], [0.795, 2.931, 23.85], [4.255, 5.272, 19.862], [4.294, 8.179, 23.848], [2.204, 6.232, 15.664], [9.327, 5.469, 20.421], [9.547, 5.517, 22.742], [2.546, 6.883, 24.217], [0.8, 6.927, 22.259], [9.543, 9.327, 24.272], [2.545, 10.764, 22.747], [1.275, 7.234, 20.2], [6.044, 6.887, 24.216], [6.045, 9.328, 24.274], [7.796, 1.685, 22.264], [-0.254, 9.544, 18.681], [0.797, 4.398, 22.455], [8.189, 10.242, 18.5], [2.546, 4.077, 24.272], [2.546, 5.516, 22.742], [7.794, 8.182, 23.843], [4.297, 2.933, 23.846], [2.548, 1.636, 24.216], [7.845, 1.198, 19.95], [0.791, 1.678, 22.267], [5.253, 7.594, 17.198], [2.393, 8.677, 20.911], [6.045, 10.77, 22.749], [-0.408, 4.39, 18.827], [7.805, 6.988, 13.061], [7.689, 0.981, 16.284], [7.796, 2.932, 23.85], [4.944, 10.377, 16.47], [1.233, 3.306, 19.046], [6.05, 1.638, 24.224], [5.701, 7.113, 14.125], [4.274, 3.383, 19.932], [7.873, 6.867, 20.084], [1.347, 2.289, 13.571], [6.116, 8.123, 19.448], [0.618, 1.167, 11.286], [5.298, 1.661, 14.558], [6.986, 6.6, 14.108], [6.218, 7.491, 18.162], [3.577, 6.178, 13.94], [2.551, 3.533, 16.777], [2.801, 10.484, 17.117], [6.001, 10.809, 20.701], [3.755, 3.796, 14.839], [9.527, 4.452, 16.991], [6.105, 0.811, 13.761], [3.568, 7.236, 19.262], [9.471, 5.906, 15.491], [7.419, 5.908, 15.17], [1.808, 1.606, 15.79], [3.514, 8.46, 14.575], [3.998, 10.148, 19.006], [1.906, 1.412, 14.446]]}, "run_times": ["melt and quench of 2 cells with the learned potential PET-MAD, 64 runs (164 atoms): 2,165 to 8,249 s each on 4 vCPUs (AMD EPYC, Intel Xeon).", "r²SCAN relaxation, 128 runs (164 atoms): 113 to 926 s each on 16 vCPUs (AMD EPYC, Intel Xeon).", "HSE06 single point, 4 runs (164 atoms): 850 to 1,168 s each on 16 vCPUs (Intel Xeon)."]}